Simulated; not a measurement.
{"formula": "InVMo2O8", "space_group": "P-3m1", "property": "orbital make-up of the electronic states", "method": {"name": "r²SCAN+U (U = 1 eV on V and 2.7 eV on Mo), with Löwdin's projections of the states", "program": "our DFT code", "known_error": "In our tests on eleven compounds of Cr to Ni, VASP's U, which acts on other orbitals than our DFT code's, gave the d states 1 to 9 points more of the valence edge, in one made the lowest empty state another band's, and moved the d states' centre up by up to 0.4 eV and the anion's p down by up to 0.6 in the five where those were compared, while another choice of orbitals often changes a share by 10 to 60% of itself."}, "notes": ["Our DFT code projects the states on free atoms' orbitals, made orthogonal by Löwdin's method, and our own script averages over energy, so counts and shares are approximate.", "A shell's centre is the mean energy of the middle 80% of its filled states, over all its element's atoms, and its marks are the means around their 10% and 90% points. Its count includes its share of the bonds, so a formally empty shell has one too.", "What a shell has below the lowest energy that is counted, as in the 2s bands of N, O and F, is left out, so its count can be short.", "Energies are from the valence-band top, and states are counted down to −12 eV, or −17 for In 5s. A shell may have gaps between its marks, so its centre is a mean and needn't be a level. Weight in a distant band can pull a mark far out, and the centre too.", "The U lowers the filled states of the shell that it acts on and raises the empty ones, so these figures depend on its size.", "The shares of the highest filled and the lowest empty state are means over any states that are degenerate with them. Those within 0.3 eV can differ, since a flatter band nearby can outweigh that state.", "The rest of the states lies in shells that aren't named, such as most elements' outer s, or in no orbital, as between the atoms. Most metals' empty p shells aren't projected on, so their neighbours' counts and shares take in part of that weight.", "These states are calculated without spin–orbit coupling, which would split In 5p.", "The remaining notes are on the crystal's structure and ground state.", "In our tests on oxides, the gap in r²SCAN with a U missed measured ones by 0.5 eV on average, and was about as often too wide as too narrow.", "r²SCAN+U can choose the wrong magnetic order, or give one to a crystal that really has none."], "caution": "The crystal's structure or ground state is in some doubt; see the notes after the results.", "values": {"filled_shells": {"In 5s": {"electrons_per_atom": 1.9, "centre_eV": -1.77, "lower_mark_eV": -5.5, "upper_mark_eV": -1.0}, "In 5p": {"electrons_per_atom": 0.4, "centre_eV": -4.39, "lower_mark_eV": -6.1, "upper_mark_eV": -2.6}, "V 3d": {"electrons_per_atom": 3.0, "centre_eV": -2.44, "lower_mark_eV": -6.1, "upper_mark_eV": -0.1}, "Mo 4d": {"electrons_per_atom": 3.4, "centre_eV": -5.47, "lower_mark_eV": -6.4, "upper_mark_eV": -3.7}, "O 2p": {"electrons_per_atom": 4.8, "centre_eV": -3.91, "lower_mark_eV": -6.1, "upper_mark_eV": -2.3}}, "shares_within_0.3_eV_of_the_valence_band_top_percent": {"V 3d": 70, "O 2p": 21, "Mo 4d": 6, "In 5s": 1, "In 5p": 1, "the rest": 2}, "shares_within_0.3_eV_of_the_conduction_band_bottom_percent": {"V 3d": 73, "O 2p": 13, "Mo 4d": 11, "the rest": 1}, "shares_of_the_highest_filled_state_percent": {"V 3d": 71, "O 2p": 23, "Mo 4d": 4, "In 5p": 1, "the rest": 2}, "shares_of_the_lowest_empty_state_percent": {"V 3d": 73, "O 2p": 13, "Mo 4d": 12, "the rest": 1}}, "structure": {"cell": {"a": 5.702, "c": 7.234}, "sites": [["In", "1a", 0, 0, 0], ["V", "1b", 0, 0, 0.5], ["Mo", "2d", "1/3", "2/3", 0.2598], ["O", "2d", "1/3", "2/3", 0.0218], ["O", "6i", 0.162, 0.838, 0.3374]], "relaxed_in": "r²SCAN+U (U = 1 eV on V and 2.7 eV on Mo)", "starting_structure": "a calculated one from the Open Quantum Materials Database"}, "ground_state": {"method": "r²SCAN+U", "program": "our DFT code", "energy_above_hull_meV_per_atom": 193, "magnetic_order": "antiferromagnetic"}, "notes_on_the_results": {"notes": ["The remaining notes are on the crystal's structure and ground state.", "In its magnetic order, a distortion shifts atoms by up to 0.02 Å, which is averaged out in the structure that is given.", "The electrons with a U may settle in several states, and this is the lowest that a search found in this cell."]}, "run_times": {"this_property": ["Our DFT code, r²SCAN+U single point with density of states (24 atoms, 5×5×5 k-mesh, 11×11×11 k-mesh for the density of states, spin-polarised): 2.9 min on 16 vCPUs (AMD EPYC)."]}}